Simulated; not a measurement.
{"formula": "YScAgAu", "space_group": "F-43m", "property": "Bader charges", "method": {"name": "r²SCAN, with Bader's analysis of the density", "program": "our DFT code", "known_error": "In our tests on over 100 crystals, our DFT code's and VASP's mean charges of an element differed by 0.01 e in the median, and by about 0.3 e at most, in perchlorates, where our DFT code's match a calculation with all the electrons."}, "notes": ["A Bader charge is not an oxidation state: in a salt it's usually smaller, and in an alloy it also counts how the atoms share the space.", "Our own script averages the atoms' charges, and gives any maximum of the density on a bond between two like atoms of a non-metal or metalloid to those atoms.", "Electrons between the atoms, as in an electride, count as an atom's unless the density has a maximum there.", "The values leave out spin–orbit coupling."], "structure": {"cell": {"a": 7.009}, "sites": [["Y", "4a", 0, 0, 0], ["Sc", "4b", 0.5, 0.5, 0.5], ["Ag", "4c", 0.25, 0.25, 0.25], ["Au", "4d", 0.75, 0.75, 0.75]], "relaxed_in": "r²SCAN", "starting_structure": "a calculated one from the Open Quantum Materials Database"}, "values": {"mean_charges_e": {"Y": 1.7, "Sc": 1.57, "Ag": -1.29, "Au": -1.98}, "mean_basin_volumes_Å3": {"Y": 15.3, "Sc": 12.4, "Ag": 26.7, "Au": 31.6}}, "ground_state": {"method": "r²SCAN", "program": "our DFT code", "energy_above_hull_meV_per_atom": 45, "magnetic_order": "none"}, "run_times": {"this_property": ["Our DFT code, r²SCAN single point with Bader charges (4 atoms, 14×14×14 k-mesh): 11 s on 4 vCPUs (AMD EPYC)."]}}